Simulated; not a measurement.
{"formula": "Na3Np2PuSe6", "space_group": "C2/m", "property": "orbital make-up of the electronic states", "method": {"name": "r²SCAN+rVV10, with Löwdin's projections of the states", "program": "our DFT code", "known_error": "In our tests on 61 crystals, our DFT code and VASP agreed within 0.05 eV on a centre and 1 point on a share nine times in ten, but another choice of orbitals often changes a share by 10 to 60% of itself, and typically moves a centre by 0.1 eV, or by 0.3 for an early metal's d and 0.7 for a metal's p."}, "notes": ["Our DFT code projects the states on free atoms' orbitals, made orthogonal by Löwdin's method, and our own script averages over energy, so counts and shares are approximate.", "A shell's centre is the mean energy of the middle 80% of its filled states, over all its element's atoms, and its marks are the means around their 10% and 90% points. Its count includes its share of the bonds, so a formally empty shell has one too.", "In reality the 5f states of Np and Pu are much changed by spin–orbit coupling and by correlation, which are left out, so their figures are only a rough guide.", "The shares of the highest filled and the lowest empty state are means over any states that are degenerate with them. Those within 0.3 eV can differ, since a flatter band nearby can outweigh that state.", "The rest of the states lies in shells that aren't named, such as most elements' outer s, or in no orbital, as between the atoms. Most metals' empty p shells aren't projected on, so their neighbours' counts and shares take in part of that weight.", "The d shells of Np and Pu are wide enough to take in part of the neighbours' states, so their weight in the filled states can be too high.", "These states are calculated without spin–orbit coupling, which would split Se 4p.", "The remaining notes are on the crystal's structure and ground state.", "A partly filled 5f shell has several states in r²SCAN, and a calculation can end in one that is up to 0.1 eV per atom above the lowest, with another gap and another ranking of the magnetic orders.", "The ground state's moments on neptunium and plutonium are the spins alone, without the orbital moments that spin–orbit coupling brings. The real moments on neptunium and plutonium, and their order, may be quite different, or they may vanish.", "r²SCAN puts the filled 5f levels of neptunium and plutonium too high and the empty ones too low, so the real gap may be much wider than r²SCAN's.", "r²SCAN+rVV10 can choose the wrong magnetic order, or give one to a crystal that really has none."], "caution": "The crystal's structure or ground state is in some doubt; see the notes after the results.", "structure": {"cell": {"a": 7.334, "b": 12.683, "c": 7.259, "beta": 109.71}, "sites": [["Na", "2a", 0, 0, 0], ["Na", "4g", 0, 0.333, 0], ["Np", "4h", 0, 0.1665, 0.5], ["Pu", "2d", 0, 0.5, 0.5], ["Se", "4i", 0.2462, 0, 0.7381], ["Se", "8j", 0.2453, 0.3336, 0.7375]], "relaxed_in": "r²SCAN+rVV10", "starting_structure": "a calculated one from the Alexandria database"}, "values": {"filled_shells": {"Np 6d": {"electrons_per_atom": 2.0, "centre_eV": null, "lower_mark_eV": null, "upper_mark_eV": -2.1}, "Np 5f": {"electrons_per_atom": 4.2, "centre_eV": -0.69, "lower_mark_eV": -2.0, "upper_mark_eV": -0.2}, "Pu 6d": {"electrons_per_atom": 2.0, "centre_eV": null, "lower_mark_eV": null, "upper_mark_eV": -2.0}, "Pu 5f": {"electrons_per_atom": 5.4, "centre_eV": -0.77, "lower_mark_eV": -2.0, "upper_mark_eV": -0.2}, "Se 4p": {"electrons_per_atom": 4.7, "centre_eV": -2.84, "lower_mark_eV": -4.0, "upper_mark_eV": -1.9}}, "shares_within_0.3_eV_of_the_valence_band_top_percent": {"Np 5f": 43, "Pu 5f": 41, "Se 4p": 12, "Np 6d": 2, "Pu 6d": 2, "the rest": 1}, "shares_within_0.3_eV_of_the_conduction_band_bottom_percent": {"Pu 5f": 79, "Se 4p": 7, "Np 6d": 6, "Np 5f": 5, "Pu 6d": 1, "the rest": 2}, "shares_of_the_highest_filled_state_percent": {"Np 5f": 51, "Se 4p": 26, "Pu 5f": 21, "Np 6d": 1, "the rest": 1}, "shares_of_the_lowest_empty_state_percent": {"Pu 5f": 78, "Np 6d": 12, "Se 4p": 4, "Pu 6d": 2, "Np 5f": 2, "the rest": 2}, "other_spins_edge_below_the_valence_band_top_eV": 1.63, "other_spins_edge_above_the_conduction_band_bottom_eV": 0.8, "top_and_bottom_have_opposite_spins": false}, "ground_state": {"method": "r²SCAN+rVV10", "program": "our DFT code", "energy_above_hull_meV_per_atom": 0, "magnetic_order": "ferromagnetic", "kind_of_order_is_decided_in_this_method": false}, "notes_on_the_results": {"notes": ["Part of Np 6d lies far down, among the s bands, which pull its lower mark down to −12.8 eV, and can pull its centre too, which comes out at −4.19 eV, so neither is given as a value.", "Part of Pu 6d lies far down, among the s bands, which pull its lower mark down to −12.9 eV, and can pull its centre too, which comes out at −4.62 eV, so neither is given as a value.", "Energies are from the valence-band top, and states are counted down to −12 eV, or −17 for Np 6d, Pu 6d and Se 4p. A shell may have gaps between its marks, so its centre is a mean and needn't be a level. Weight in a distant band can pull a mark far out, and the centre too.", "The remaining notes are on the crystal's structure and ground state.", "The magnetic order is undecided, since the lowest states are too close to rank with confidence."]}, "run_times": {"this_property": ["Our DFT code, r²SCAN+rVV10 single point with density of states (12 atoms, 5×5×5 k-mesh, 648-point k-mesh for the density of states, spin-polarised): 3.7 min on 16 vCPUs (AMD EPYC)."]}}